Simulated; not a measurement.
{"formula": "NiHfAsO6", "space_group": "P4_2nm", "property": "electric field gradients and quadrupole couplings", "method": {"name": "r²SCAN+U (U = 2.4 eV on Ni)", "program": "our DFT code", "known_error": "In our tests on 74 crystals, none a known magnet or with a U, 83 quadrupole couplings lay typically 10% from the measured ones, but small ones can be far off, and in four salts with nearly degenerate d orbitals Fe's Mössbauer splittings were mostly 1.6 to 3 times too large."}, "notes": ["The gradients are for atoms at rest. Vzz is the tensor's principal value of largest size. A coupling is the size of eQVzz/h, for the isotope's tabulated quadrupole moment Q (Stone, IAEA, INDC(NDS)-0833, 2021). A site's number counts its element's sites in the structure's order.", "Spin–orbit coupling is left out, which can move the gradients at and beside Hf. In our tests it moved some heavy elements' by next to nothing, and Bi's in Bi₂Se₃ by over half.", "The gradient at Ni is less sure than the known error says. In our repeats of gradients over 0.3 × 10²¹ V/m² that passed our other checks, our DFT code's and VASP's sizes differed by over a quarter at 17 of 48 sites of Ni and 12 of 44 of Ir, against 4% of all others.", "The remaining notes are on the crystal's structure and ground state.", "In our tests on oxides, the gap in r²SCAN with a U missed measured ones by 0.5 eV on average, and was about as often too wide as too narrow.", "r²SCAN+U can choose the wrong magnetic order, or give one to a crystal that really has none."], "caution": "The crystal's structure or ground state is in some doubt; see the notes after the results.", "structure": {"cell": {"a": 4.616, "c": 8.863}, "sites": [["Ni", "2a", 0, 0, 0], ["Hf", "2a", 0, 0, 0.3298], ["As", "2a", 0, 0, 0.666], ["O", "4c", 0.1794, 0.1794, 0.8268], ["O", "4c", 0.1896, 0.1896, 0.5178], ["O", "4c", 0.2139, 0.2139, 0.1658]], "relaxed_in": "r²SCAN+U (U = 2.4 eV on Ni)", "starting_structure": "a calculated one from the Alexandria database"}, "values": {"sites": {"Ni": {"Vzz_1e21_V_per_m2": 6.42, "asymmetry": 0.71, "isotope": "61Ni", "quadrupole_coupling_size_MHz": 25.1, "highest_NQR_line_MHz": 13.6}, "Hf": {"Vzz_1e21_V_per_m2": -17.3, "asymmetry": 0.12, "isotope": "177Hf", "quadrupole_coupling_size_MHz": 1407, "highest_NQR_line_MHz": 301}, "As": {"Vzz_1e21_V_per_m2": 4.61, "asymmetry": 0.75, "Vzz_axis": "at right angles to c (towards a neighbouring O)", "isotope": "75As", "quadrupole_coupling_size_MHz": 34.7, "highest_NQR_line_MHz": 18.9}, "O1": {"Vzz_1e21_V_per_m2": -12.1, "asymmetry": 0.68, "isotope": "17O", "quadrupole_coupling_size_MHz": 7.51, "highest_NQR_line_MHz": 2.1}, "O2": {"Vzz_1e21_V_per_m2": 12.3, "asymmetry": 0.63, "isotope": "17O", "quadrupole_coupling_size_MHz": 7.64, "highest_NQR_line_MHz": 2.15}, "O3": {"Vzz_1e21_V_per_m2": 12.7, "asymmetry": 0.77, "isotope": "17O", "quadrupole_coupling_size_MHz": 7.86, "highest_NQR_line_MHz": 2.16}}}, "ground_state": {"method": "r²SCAN+U", "program": "our DFT code", "energy_above_hull_meV_per_atom": 156, "magnetic_order": "ferromagnetic", "kind_of_order_is_decided_in_this_method": false}, "notes_on_the_results": {"notes": ["By Löwdin's projections, As's p orbital along the axis of Vzz holds 0.66 electrons, and the two across it 0.65 each on average. These counts move charge from anions to cations, so they compare only between sites with like neighbours, and to about 0.03 electron. In our tests an imbalance of under 0.2 electron followed the gradient poorly.", "The gradients are those of the magnetic state, whose order, uneven filling of the orbitals or slight distortion can give a site a gradient or an asymmetry that the structure's symmetry forbids. Where it makes a site's atoms differ, the largest is given. Vzz runs from −12.1 to −10.3 at O1, from +12.0 to +12.3 at O2 and from +11.2 to +12.7 at O3. An NQR line leaves out the hyperfine field of that order, which would split it.", "The remaining notes are on the crystal's structure and ground state.", "The magnetic order is undecided, since the lowest states are too close to rank with confidence.", "A distortion to a lower symmetry strains the crystal by up to 1.1% and shifts atoms by up to 0.07 Å, which is averaged out in the structure that is given.", "The electrons with a U may settle in several states, and this is the lowest that a search found in this cell."]}, "run_times": {"this_property": ["Our DFT code, r²SCAN+U single point with electric field gradients, 2 runs (36 atoms, spin-polarised): 5.5 min (144 k-points) and 8.6 min (256 k-points) on 16 vCPUs (Intel Xeon).", "Our DFT code, r²SCAN+U single point (36 atoms, 270 k-points, spin-polarised): 9.1 min on 16 vCPUs (AMD EPYC).", "Together these used 6.2 vCPU-hours."]}}